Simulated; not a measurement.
{"formula": "C7H6O3S", "space_group": "P2_1/c", "property": "orbital make-up of the electronic states", "method": {"name": "r²SCAN+rVV10, with Löwdin's projections of the states", "program": "our DFT code", "known_error": "In our tests on 61 crystals, our DFT code and VASP agreed within 0.05 eV on a centre and 1 point on a share nine times in ten, but another choice of orbitals often changes a share by 10 to 60% of itself, and typically moves a centre by 0.1 eV, or by 0.3 for an early metal's d and 0.7 for a metal's p."}, "notes": ["Our DFT code projects the states on free atoms' orbitals, made orthogonal by Löwdin's method, and our own script averages over energy, so counts and shares are approximate.", "A shell's centre is the mean energy of the middle 80% of its filled states, over all its element's atoms, and its marks are the means around their 10% and 90% points. Its count includes its share of the bonds, so a formally empty shell has one too.", "What a shell has below the lowest energy that is counted, as in the 2s bands of N, O and F, is left out, so its count can be short.", "Energies are from the valence-band top, and states are counted down to −12 eV. A shell may have gaps between its marks, so its centre is a mean and needn't be a level. Weight in a distant band can pull a mark far out, and the centre too.", "The shares of the highest filled and the lowest empty state are means over any states that are degenerate with them. Those within 0.3 eV can differ, since a flatter band nearby can outweigh that state.", "The rest of the states lies in shells that aren't named, such as most elements' outer s, or in no orbital, as between the atoms.", "The remaining notes are on the crystal's structure and ground state.", "In a crystal of molecules, the gap in r²SCAN+rVV10 was typically 35 to 45% narrower than by G₀W₀ in our tests."], "caution": "The crystal's structure or ground state is in some doubt; see the notes after the results.", "values": {"filled_shells": {"C 2p": {"electrons_per_atom": 2.5, "centre_eV": -5.54, "lower_mark_eV": -9.2, "upper_mark_eV": -1.2}, "H 1s": {"electrons_per_atom": 0.7, "centre_eV": -5.89, "lower_mark_eV": -9.6, "upper_mark_eV": -2.3}, "O 2p": {"electrons_per_atom": 4.3, "centre_eV": -4.37, "lower_mark_eV": -8.3, "upper_mark_eV": -0.7}, "S 3p": {"electrons_per_atom": 3.7, "centre_eV": -3.63, "lower_mark_eV": -7.1, "upper_mark_eV": -0.3}}, "shares_within_0.3_eV_of_the_valence_band_top_percent": {"C 2p": 36, "O 2p": 30, "S 3p": 30, "H 1s": 1, "the rest": 2}, "shares_within_0.3_eV_of_the_conduction_band_bottom_percent": {"C 2p": 65, "O 2p": 21, "S 3p": 9, "the rest": 5}, "shares_of_the_highest_filled_state_percent": {"C 2p": 46, "S 3p": 28, "O 2p": 23, "H 1s": 1, "the rest": 1}, "shares_of_the_lowest_empty_state_percent": {"C 2p": 65, "O 2p": 21, "S 3p": 9, "the rest": 4}}, "structure": {"cell": {"a": 10.769, "b": 3.922, "c": 16.393, "beta": 106.84}, "sites": [["C", "4e", 0.0793, 0.1844, 0.1419], ["C", "4e", 0.1618, 0.1805, 0.6004], ["C", "4e", 0.2295, 0.5334, 0.9879], ["C", "4e", 0.2754, 0.0391, 0.6577], ["C", "4e", 0.2764, 0.0675, 0.7424], ["C", "4e", 0.3653, 0.4994, 0.0459], ["C", "4e", 0.3751, 0.5428, 0.3161], ["H", "4e", -0.0117, 0.4429, 0.6133], ["H", "4e", 0.196, 0.7963, 0.9867], ["H", "4e", 0.2266, 0.0494, 0.4241], ["H", "4e", 0.401, 0.2621, 0.5482], ["H", "4e", 0.4303, 0.6702, 0.0258], ["H", "4e", 0.4593, 0.6673, 0.3028], ["O", "4e", 0.1401, 0.1843, 0.5149], ["O", "4e", 0.3707, -0.0065, 0.8898], ["O", "4e", 0.3711, 0.6029, 0.1322], ["S", "4e", 0.1367, 0.2332, 0.25]], "relaxed_in": "r²SCAN+rVV10", "starting_structure": "a measured one from the Crystallography Open Database"}, "ground_state": {"method": "r²SCAN+rVV10", "program": "our DFT code", "energy_above_hull_meV_per_atom": 315, "magnetic_order": "none"}, "notes_on_the_results": {"notes": ["The remaining notes are on the crystal's structure and ground state.", "Its cell's b ends 10% shorter than in the measured structure from which it began. The calculation leaves out thermal and zero-point expansion."]}, "run_times": {"this_property": ["Our DFT code, r²SCAN+rVV10 single point with density of states (68 atoms, 63 k-points, 336-point k-mesh for the density of states): 6.0 min on 16 vCPUs (Intel Xeon)."]}}